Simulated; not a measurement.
{"conductor": "MoSi2 (C11b)", "space_group": "I4/mmm (139)", "shape": "a free-standing wire along [100]", "atoms_in_the_bare_cut's_repeat": "Mo17Si34", "nominal_diameter_nm_at_r²SCAN's_lattice": 1.65, "series": ["The wires of MoSi2 (C11b) along [100]"], "about": "The ballistic conductance counts the channels that are open along the current, with the atoms at rest. It's the most that this perfect periodic structure could pass, with ideal contacts, and isn't a resistivity: a real line conducts far less once it's longer than a mean free path, and roughness can scatter its surface's states most.", "method": "Plane-wave PAW DFT in VASP, in r²SCAN, PBEsol, RPBE and PBEsol+SOC, at 450 eV, with the datasets Si and Mo_pv, about 11 Å of vacuum and no dipole correction. The structure is r²SCAN's, and in PBEsol and RPBE it's scaled evenly to that method's own bulk volume, without being relaxed again. PBEsol+SOC adds spin–orbit coupling to PBEsol's converged potential, without further self-consistency. The self-consistent run, which gives the work function, has a Gaussian smearing of 0.06 eV, and k-points that span 60 Å or more. In its fixed potential we took the bands and their slopes at 75 k-points in r²SCAN, on a mesh that is 3 times as fine near the Fermi level. Our own script then continued each level linearly across its cell of that mesh, found the chemical potential at 300 K, and averaged the number of open channels over the electrons' energies. The bulk's values are calculated likewise, along the same direction. The nominal diameter and cross-section are those of a cylinder that holds the conductor's atoms at the bulk's mean volume for an atom. The excess energy is at 0 K, over as much of the bulk crystal as its atoms make. 1 fΩ m² is 10⁻¹⁵ Ω m², and one quantum is 77.5 µS.", "structure_found_by": "Of the round cuts of about this diameter through the crystal, we took the one that breaks the fewest bonds for its girth and keeps near the formula, by a count of bonds and not by DFT. It keeps r²SCAN's bulk lattice along its axis, in the shortest repeat. PBEsol relaxed all its atoms, both as cut and from a shaken start with no symmetry. The shaken one ended no lower, to within 13 meV, so r²SCAN then relaxed the other. Longer repeats and other packings weren't searched, so it needn't be the lowest form, and a real wire might reconstruct or break up. r²SCAN's relaxation has 0.1 eV of smearing, and k-points that span 40 Å or more. With those it also tried a start with parallel moments and one with mixed signs. The cell is 0.013 eV lower with moments, so it was relaxed again with them, and the other methods start from those. Each method's final run also started from larger moments, whose state is taken, with no further relaxation, if it's over 3 meV lower. Another magnetic order may be lower still.", "tests": "Our sums gave free electrons' exact conductance within 1% in one, two and three dimensions, but they can miscount at a node or a small gap, usually upwards, unless the mesh there is very fine. Several metals' bulk conductances are within about 1% of those that a second code, our DFT code, gave by another method, and CoSi's and CuAl2's within 3%. A finer mesh moved most tested bulks' by at most about 1%. In six wires, of Cu, Ru, Mo, NiAl, CoSi and NbAs, a cutoff of 600 eV, 5 Å more vacuum or denser k-points in the self-consistent run moved r²SCAN's conductance by at most 1.3%, its excess energy by 0.2% and its work function by 0.09 eV (2%). Two other settings matter more. ", "lab_check": "The conductance hasn't been checked against measurements. The work functions missed our check, on 24 clean faces of ten elements, in films of 1.5 nm or more, against Derry, Kern and Worth's recommended values (as arXiv:1902.07811 quotes them). On average r²SCAN's were 0.28 eV (5.9%) off, PBEsol's 0.20 eV (4.2%) and RPBE's 0.41 eV (8.7%), mostly too low, where our mark was 5%. Their changes between faces were 38 to 43% off, against a mark of 35%, though about 89% had the right sign.", "doubts": ["Some of these results are doubtful; see the notes after them."], "results": {"r²SCAN": {"ballistic_conductance_along": {"[100]": {"in_quanta_of_2e2_over_h": 6.48, "per_area_of_the_cross_section_per_fOhm_m2": 0.236, "the_bulk's_per_fOhm_m2": 0.108, "over_the_bulk's": 2.18, "quanta_with_the_chemical_potential_shifted_by_eV": {"-0.2": 7.67, "-0.1": 7.46, "+0.1": 7.9, "+0.2": 8.82}, "percent_in_the_up_spin": 48, "conductivity_over_the_bulk's_if_all_states_had_one_lifetime": 1.06}}, "density_of_states_at_the_chemical_potential_per_eV_and_atom_of_the_conductor": 0.314, "the_bulk's_density_of_states": 0.0679, "work_function_eV": 4.55, "excess_energy_eV_per_atom": 0.524, "excess_energy_per_nominal_surface_J_m2": 2.59, "moments_in_the_atoms'_spheres_muB": {"least": -0.02, "most": 0.67, "sum": 1.49}}, "PBEsol": {"lengths_scaled_by": 0.9975, "ballistic_conductance_along": {"[100]": {"in_quanta_of_2e2_over_h": 8.92, "per_area_of_the_cross_section_per_fOhm_m2": 0.326, "the_bulk's_per_fOhm_m2": 0.118, "over_the_bulk's": 2.77, "quanta_with_the_chemical_potential_shifted_by_eV": {"-0.2": 8.31, "-0.1": 8.36, "+0.1": 6.78, "+0.2": 6.98}, "conductivity_over_the_bulk's_if_all_states_had_one_lifetime": 1.22}}, "density_of_states_at_the_chemical_potential_per_eV_and_atom_of_the_conductor": 0.43, "the_bulk's_density_of_states": 0.0801, "work_function_eV": 4.53, "excess_energy_eV_per_atom": 0.556, "excess_energy_per_nominal_surface_J_m2": 2.76, "moments_in_the_atoms'_spheres_muB": "none"}, "RPBE": {"lengths_scaled_by": 1.0085, "ballistic_conductance_along": {"[100]": {"in_quanta_of_2e2_over_h": 9.09, "per_area_of_the_cross_section_per_fOhm_m2": 0.325, "the_bulk's_per_fOhm_m2": 0.112, "over_the_bulk's": 2.92, "quanta_with_the_chemical_potential_shifted_by_eV": {"-0.2": 8.58, "-0.1": 8.48, "+0.1": 7.15, "+0.2": 6.69}, "conductivity_over_the_bulk's_if_all_states_had_one_lifetime": 1.33}}, "density_of_states_at_the_chemical_potential_per_eV_and_atom_of_the_conductor": 0.424, "the_bulk's_density_of_states": 0.0802, "work_function_eV": 4.39, "excess_energy_eV_per_atom": 0.464, "excess_energy_per_nominal_surface_J_m2": 2.25, "moments_in_the_atoms'_spheres_muB": "none"}, "PBEsol+SOC": {"lengths_scaled_by": 0.9975, "ballistic_conductance_along": {"[100]": {"in_quanta_of_2e2_over_h": 8.9, "per_area_of_the_cross_section_per_fOhm_m2": 0.326, "the_bulk's_per_fOhm_m2": 0.117, "over_the_bulk's": 2.78, "quanta_with_the_chemical_potential_shifted_by_eV": {"-0.2": 8.02, "-0.1": 8.17, "+0.1": 6.84, "+0.2": 6.53}, "conductivity_over_the_bulk's_if_all_states_had_one_lifetime": 1.18}}, "density_of_states_at_the_chemical_potential_per_eV_and_atom_of_the_conductor": 0.443, "the_bulk's_density_of_states": 0.08}}, "agreement_on_the_conductance_per_area": {"[100]": {"range_across_methods_as_percent_of_their_mean": 30, "it_is": "above the bulk's in every method"}}, "inside_the_wire": {"about": "In r²SCAN. The shares of the conductance along [100] weigh each state by its projections on the atoms' spheres, which favour d orbitals.", "a_bond_joins_atoms_of_the_ideal_cut_within_A": 3.13, "percent_of_the_bulk's_bonds_lost": 16, "mean_change_in_a_bond's_length_percent": -0.9, "widest_distance_across_between_nuclei_A": 15.8, "percent_of_atoms_that_lost_a_bond": 45, "percent_of_the_conductance_on_those": 76}, "structure_in_r²SCAN": {"repeat_A": [[3.2033, 0.0, 0.0]], "currents'_directions": {"[100]": [1.0, 0.0, 0.0]}, "atoms_A": [["Si", 0.0, 7.269, 10.779], ["Si", 1.602, 5.677, 12.109], ["Mo", 0.0, 7.266, 13.423], ["Si", 1.602, 8.857, 12.116], ["Mo", 1.602, 5.685, 9.481], ["Si", 0.0, 4.095, 10.762], ["Mo", 1.602, 8.826, 9.482], ["Si", 1.602, 5.671, 14.722], ["Mo", 0.0, 4.109, 13.386], ["Si", 1.602, 8.867, 14.718], ["Si", 0.0, 7.273, 8.161], ["Si", 0.0, 10.435, 10.79], ["Mo", 0.0, 10.424, 13.39], ["Si", 0.0, 7.269, 16.032], ["Si", 1.602, 2.515, 12.082], ["Si", 0.0, 4.079, 8.18], ["Mo", 1.602, 2.49, 9.45], ["Si", 1.602, 5.657, 6.877], ["Si", 0.0, 10.454, 8.197], ["Si", 0.0, 4.039, 15.983], ["Si", 1.602, 12.091, 12.071], ["Si", 1.602, 2.487, 14.677], ["Si", 1.602, 8.887, 6.886], ["Si", 0.0, 10.514, 15.953], ["Mo", 1.602, 5.644, 17.316], ["Mo", 1.602, 11.985, 9.491], ["Mo", 1.602, 8.897, 17.307], ["Si", 1.602, 12.114, 14.63], ["Si", 0.0, 0.847, 10.803], ["Mo", 0.0, 7.277, 5.546], ["Mo", 0.0, 0.96, 13.374], ["Si", 1.602, 2.554, 6.885], ["Mo", 0.0, 4.093, 5.659], ["Si", 0.0, 7.274, 18.509], ["Si", 0.0, 13.588, 10.771], ["Si", 0.0, 0.817, 8.263], ["Mo", 0.0, 13.546, 13.33], ["Mo", 1.602, 2.459, 17.185], ["Si", 1.602, 11.997, 6.948], ["Mo", 0.0, 10.468, 5.682], ["Si", 0.0, 0.932, 15.925], ["Si", 0.0, 3.949, 18.438], ["Si", 1.602, 5.591, 4.409], ["Mo", 1.602, 12.067, 17.19], ["Si", 1.602, -0.624, 12.097], ["Si", 0.0, 13.728, 8.281], ["Si", 0.0, 10.586, 18.41], ["Si", 1.602, 8.979, 4.429], ["Mo", 1.602, -0.614, 9.627], ["Si", 0.0, 13.555, 15.879], ["Si", 1.602, -0.803, 14.583]], "their_moments_muB": [0.0, 0.0, -0.01, 0.0, 0.0, 0.0, 0.0, 0.0, 0.0, 0.0, 0.0, 0.0, 0.01, 0.0, 0.0, 0.0, 0.07, 0.0, 0.0, 0.0, -0.01, 0.0, 0.0, 0.0, 0.0, 0.01, 0.03, -0.01, -0.01, 0.01, 0.05, 0.0, 0.04, 0.0, 0.0, 0.0, 0.25, 0.0, 0.0, 0.02, 0.0, 0.0, 0.0, 0.11, 0.0, 0.0, 0.01, 0.0, 0.54, -0.01, 0.0]}, "notes_on_the_results": {"doubts": ["It has moments in r²SCAN, unlike the bulk in these runs. r²SCAN tends to overestimate a metal's moments, so they may be too large or spurious.", "The methods differ by over half on the largest moment, which is part of their spread.", "Its moments gain only 13 meV, on few k-points, and weren't checked on denser ones, which removed some such gains in other wires."]}, "run_times": ["r²SCAN relaxation of a bulk crystal, in VASP, 2 runs (3 atoms): 66 to 120 s each on 16 vCPUs (AMD EPYC).", "r²SCAN bands of a bulk crystal, in VASP (3 atoms): 1,870 s on 32 vCPUs (AMD EPYC).", "PBEsol relaxation of a bulk crystal, in VASP, 2 runs (3 atoms): 22 to 82 s each on 16 vCPUs (AMD EPYC).", "PBEsol bands of a bulk crystal, in VASP (3 atoms): 636 s on 32 vCPUs (AMD EPYC).", "RPBE relaxation of a bulk crystal, in VASP, 2 runs (3 atoms): 21 to 88 s each on 16 vCPUs (AMD EPYC).", "RPBE bands of a bulk crystal, in VASP (3 atoms): 575 s on 32 vCPUs (AMD EPYC).", "PBEsol bands with spin–orbit coupling of a bulk crystal, in VASP (3 atoms): 6,465 s on 32 vCPUs (AMD EPYC).", "PBEsol relaxation of a wire, in VASP, 2 runs (51 atoms): 2,976 to 4,980 s each on 32 vCPUs (Intel Xeon).", "r²SCAN relaxation of a wire, in VASP, 2 runs (51 atoms): 2,971 to 3,144 s each on 32 vCPUs (AMD EPYC).", "r²SCAN single point of a wire, in VASP, 3 runs (51 atoms): 3,125 to 4,737 s each on 32 vCPUs (AMD EPYC, Intel Xeon).", "r²SCAN bands of a wire, in VASP (51 atoms): 17,538 s on 32 vCPUs (AMD EPYC).", "r²SCAN single point of a bulk crystal, in VASP (3 atoms): 212 s on 16 vCPUs (AMD EPYC).", "PBEsol bands of a wire, in VASP (51 atoms): 6,806 s on 32 vCPUs (AMD EPYC).", "PBEsol single point of a wire, in VASP (51 atoms): 1,320 s on 32 vCPUs (AMD EPYC).", "PBEsol single point of a bulk crystal, in VASP (3 atoms): 112 s on 16 vCPUs (AMD EPYC).", "RPBE bands of a wire, in VASP (51 atoms): 8,463 s on 32 vCPUs (AMD EPYC).", "RPBE single point of a wire, in VASP (51 atoms): 1,794 s on 32 vCPUs (Intel Xeon).", "RPBE single point of a bulk crystal, in VASP (3 atoms): 114 s on 16 vCPUs (AMD EPYC).", "PBEsol bands with spin–orbit coupling of a wire, in VASP (51 atoms): 18,237 s on 32 vCPUs (AMD EPYC)."]}